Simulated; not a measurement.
{"formula": "KTlAg2Cl6", "space_group": "R3", "property": "Bader charges", "method": {"name": "r²SCAN+rVV10, with Bader's analysis of the density", "program": "our DFT code", "known_error": "In our tests on over 100 crystals, our DFT code's and VASP's mean charges of an element differed by 0.01 e in the median, and by about 0.3 e at most, in perchlorates, where our DFT code's match a calculation with all the electrons."}, "notes": ["A Bader charge is not an oxidation state: in a salt it's usually smaller, and in an alloy it also counts how the atoms share the space.", "Our own script averages the atoms' charges, and gives any maximum of the density on a bond between two like atoms of a non-metal or metalloid to those atoms.", "The values leave out spin–orbit coupling.", "The remaining notes are on the crystal's structure and ground state.", "r²SCAN+rVV10 puts Cu's and Ag's filled d levels too high, so such a compound's gap is typically 1 to 2 eV too narrow, and can close."], "values": {"mean_charges_e": {"K": 0.86, "Tl": 1.38, "Ag": 0.63, "Cl": -0.58}, "mean_basin_volumes_Å3": {"K": 20.7, "Tl": 18.1, "Ag": 19.7, "Cl": 30.0}}, "structure": {"cell": {"a": 6.911, "c": 18.969}, "sites": [["K", "3a", 0, 0, 0], ["Tl", "3a", 0, 0, 0.4815], ["Ag", "3a", 0, 0, 0.2888], ["Ag", "3a", 0, 0, 0.8081], ["Cl", "9b", 0.011, 0.3434, 0.2202], ["Cl", "9b", 0.0157, 0.6075, 0.0599]], "relaxed_in": "r²SCAN+rVV10", "starting_structure": "a calculated one from the Alexandria database"}, "ground_state": {"method": "r²SCAN+rVV10", "program": "our DFT code", "energy_above_hull_meV_per_atom": 33, "magnetic_order": "none"}, "run_times": {"this_property": ["Our DFT code, r²SCAN+rVV10 single point with Bader charges (10 atoms, 196 k-points): 61 s on 4 vCPUs (Intel Xeon)."]}}